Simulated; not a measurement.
{"material": "amorphous SiO₂/largely crystalline HfO₂ with an oxide layer of 75% Ba and 25% Tb", "family": "dipole layers between amorphous silica and largely crystalline hafnia", "design": {"dopant": "Tb", "codopant": "Ba", "share": 75}, "added_cations_1e14_per_cm2": {"Ba": 5.44, "Tb": 1.81}, "method": "Learned potentials made this structure. NEP89 quenched the two films, and PET-MAD relaxed them, and then, with every mass set to 25 u, melted the middle of the stack at 5000 K, held it at 3200 K for 4.5 ps, cooled it to 1400 K in 9 ps and then to 100 K, and relaxed it. r²SCAN in our DFT code at 500 eV (PAW, Γ point, dipole correction) then relaxed it for up to 12 steps, towards 0.12 eV/Å. Atoms tagged 0 stayed where the potentials put them, and those tagged 2 moved as one body. The undoped stacks' and crystalline oxides' values were calculated beforehand in our DFT code, with the same PAW files. A threshold shift is the vacuum step of a blank, which is the same stack with a layer of HfO₂, less this stack's. The learned potential is poor for open 4f shells, so it melted Y in place of Tb, and only the DFT relaxation tells the two apart. There Tb is trivalent, with its 4f electrons held in the core, so their levels are left out of the gap.", "check_against_measurements": "This method missed its check: for six elements, differences between mean shifts were 0.32 V off, where 0.25 was allowed and predicting no change gives 0.44. That supports a large change's direction, and not its size. The other quantities are unchecked. No measured shift was compared for Ba. No measured shift was compared for Tb.", "limits": "There is no silicon channel, gate metal or fixed charge, and the layer was put at the interface by hand. The potentials have no explicit long-range electrostatics. PET-MAD's energies favour large dipoles more than r²SCAN's do, so it probably exaggerates differences between layers. The slab's free faces can set its gap. The melt's height is fixed by an assumed volume for each oxide, which the added thickness mostly repeats.", "note": "This is one small glass. Its step scatters from glass to glass by 0.6 to 1.2 V, depending on the layer, so only the mean of many is a prediction. A state's shares are as our DFT code divides it among the atoms, and another division would give other shares.", "caution": "Some of these results are doubtful; see the notes after them.", "zero_of_the_shifts": "The blank only adds HfO₂ to HfO₂, which should shift nothing, yet its vacuum step lies 0.26 ± 0.05 V from that of the stack with no layer, for an unknown cause. So the zero of these shifts is unsure by about that much, and those from the blank were mostly more negative than the measured ones.", "threshold_shift_of_all_cells_V": {"mean": -1.059, "standard_error": 0.084, "cells": 127, "mean_from_the_stack_with_no_layer": -0.798}, "r2SCAN": {"vacuum_step_hafnia_less_silica_eV": -0.889, "slab_gap_eV": 3.66, "highest_filled_state_shares": {"Si": 0.04, "O": 0.94, "Hf": 0.0, "Ba": 0.01, "Tb": 0.01}, "lowest_empty_state_shares": {"Si": 0.0, "O": 0.39, "Hf": 0.61, "Ba": 0.0, "Tb": 0.0}, "threshold_shift_V": -0.619, "largest_force_left_eV_per_angstrom": 0.081, "dopants": {"Ba": {"effective_coordination_number": 5.72, "oxygen_bond_angstrom": 2.705, "share_of_its_oxygens_on_Si": 0.64, "share_of_its_oxygens_on_Hf": 0.36}, "Tb": {"effective_coordination_number": 5.77, "oxygen_bond_angstrom": 2.308, "share_of_its_oxygens_on_Si": 0.33, "share_of_its_oxygens_on_Hf": 0.67}}, "Si_O_Si_bridges": 43, "oxygens_on_one_Si": 10, "O_O_bonds": 0}, "structure_from_the_learned_potentials": {"cell_angstrom": [10.5, 10.5, 30.0], "elements": "Si O O O O O O Si O Si O O Si O Si Si O O O O O O O Si O Si Si Si O Si O O Si O Si O O O Si Si O O O O O O Si Si O O O O O O Si Si O O O O O Si Si O O O O Si O Si O Si O Hf Hf O Hf Hf Hf O O Hf Hf O O Hf Hf O Hf O O O O O O O Hf O Hf Hf O O O Hf O O O O O O Hf O O Hf O O O Hf O O O Hf O O O Hf O Hf O O O O O O O Hf Hf O Hf Hf O O O O O Ba O O O Ba Ba O Ba Tb O O Ba O O Tb Ba", "tags": "00010101010100010110011010101001110000010110100111100011001011001011111012222121222122121121212221111221221122111111122222211221112121211221211111111111111111111", "positions_angstrom": [[4.192, 7.309, 6.488], [10.113, 2.678, 7.164], [5.676, 0.878, 5.366], [3.806, 3.292, 10.318], [7.445, 2.252, 6.871], [4.587, 4.889, 12.257], [2.158, 2.069, 6.642], [4.444, 5.943, 13.586], [2.629, 6.923, 6.26], [0.736, 0.621, 11.768], [1.363, 6.406, 8.588], [2.376, 5.404, 10.813], [7.486, 5.762, 8.822], [6.693, 7.176, 8.709], [5.198, 10.013, 6.185], [8.813, 0.23, 9.995], [8.448, 8.192, 6.621], [7.666, 5.046, 10.247], [9.016, 5.985, 12.248], [10.499, 6.681, 6.221], [5.989, 3.708, 5.498], [1.731, 1.868, 11.219], [0.626, 7.17, 11.222], [3.377, 1.341, 7.438], [8.209, 9.876, 14.177], [1.363, 6.176, 6.961], [8.033, 9.547, 12.647], [5.959, 2.256, 6.248], [4.518, 10.087, 12.819], [1.162, 3.162, 7.324], [6.44, 9.789, 7.206], [8.875, 3.37, 11.757], [1.043, 6.024, 10.148], [10.439, 7.238, 13.972], [8.837, 1.728, 7.468], [5.156, 6.067, 6.128], [8.263, 9.516, 9.024], [6.666, 4.734, 7.868], [5.213, 7.354, 9.326], [9.275, 2.674, 13.231], [4.788, 8.552, 5.582], [1.475, 9.906, 12.405], [4.792, 5.853, 9.865], [4.737, 2.256, 7.348], [6.667, 8.643, 12.524], [1.644, 3.34, 8.879], [6.424, 5.077, 6.274], [5.112, 8.715, 12.144], [7.883, 0.211, 11.379], [0.595, 4.885, 16.842], [10.086, 3.571, 14.256], [8.926, 6.031, 8.139], [8.643, 1.626, 9.076], [3.774, 10.405, 6.854], [4.322, 0.68, 14.154], [9.03, 4.836, 11.136], [4.245, 7.67, 8.085], [7.83, 5.786, 5.773], [5.017, 8.456, 10.516], [1.404, 4.589, 6.637], [7.833, 2.238, 13.784], [9.998, 7.282, 12.426], [8.938, 6.659, 6.628], [8.978, 0.225, 6.856], [9.199, 8.619, 12.024], [2.813, 1.052, 8.935], [10.343, 4.93, 10.211], [2.471, 2.361, 9.893], [10.354, 0.218, 10.421], [3.881, 4.886, 10.799], [4.364, 7.488, 12.894], [8.029, 9.513, 7.414], [6.385, 9.614, 18.887], [9.596, 1.516, 24.208], [4.348, 9.35, 23.107], [0.849, 7.911, 24.631], [6.097, 1.514, 24.208], [0.869, 3.579, 18.226], [9.596, 6.766, 24.206], [4.369, 9.82, 20.764], [2.598, 8.233, 22.814], [7.846, 9.352, 23.11], [2.598, 6.762, 24.204], [4.345, 4.324, 20.893], [0.844, 5.47, 24.573], [0.847, 4.099, 23.105], [9.484, 5.469, 20.499], [7.842, 5.472, 24.58], [2.33, 0.466, 20.474], [0.827, 9.475, 20.973], [7.848, 2.665, 24.634], [4.14, 8.943, 17.292], [6.097, 2.985, 22.818], [3.285, 1.694, 19.321], [7.848, 7.914, 24.634], [4.346, 7.911, 24.632], [7.846, 4.102, 23.108], [6.139, 4.45, 18.805], [7.909, 8.152, 18.998], [6.314, 0.288, 20.468], [7.908, 9.502, 21.0], [2.597, 2.982, 22.813], [4.345, 2.662, 24.632], [4.375, 8.376, 19.145], [7.842, 0.223, 24.582], [9.585, 0.263, 22.623], [9.514, 4.01, 19.067], [2.822, 0.591, 14.846], [0.85, 2.661, 24.632], [2.593, 0.258, 22.622], [2.743, 5.667, 20.508], [4.409, 6.88, 20.782], [5.981, 7.158, 18.838], [4.376, 3.271, 18.878], [9.551, 9.627, 18.821], [5.719, 5.834, 14.53], [1.215, 2.039, 17.099], [0.848, 9.349, 23.106], [9.596, 8.237, 22.819], [6.092, 0.262, 22.622], [0.844, 0.22, 24.575], [4.347, 4.1, 23.105], [2.594, 5.508, 22.621], [7.934, 2.386, 17.329], [5.838, 1.995, 19.575], [6.097, 6.763, 24.207], [6.091, 5.511, 22.62], [6.075, 5.759, 20.426], [2.638, 4.426, 18.874], [2.25, 9.916, 18.783], [4.348, 0.22, 24.578], [8.277, 7.561, 17.132], [6.098, 8.236, 22.819], [8.117, 1.481, 20.341], [9.585, 5.512, 22.621], [7.647, 3.029, 19.112], [9.673, 0.247, 20.509], [9.597, 2.987, 22.819], [2.597, 1.513, 24.205], [0.847, 8.432, 18.697], [4.347, 5.469, 24.577], [7.841, 6.788, 20.523], [7.757, 4.306, 20.974], [0.881, 4.797, 20.947], [5.252, 0.274, 15.411], [6.22, 2.42, 11.68], [3.02, 5.77, 14.268], [4.611, 2.155, 13.583], [0.759, 8.196, 16.766], [6.27, 3.364, 15.51], [2.185, 8.488, 14.282], [10.044, 6.974, 19.29], [9.378, 0.814, 15.967], [10.012, 6.6, 16.103], [4.241, 2.714, 17.009], [2.46, 7.293, 19.298], [2.054, 3.419, 14.735], [10.232, 1.375, 12.842], [0.658, 1.571, 20.24], [3.364, 0.628, 17.045], [6.198, 8.338, 15.671]]}, "structure_after_r2SCAN": {"cell_angstrom": [10.5, 10.5, 30.0], "elements": "Si O O O O O O Si O Si O O Si O Si Si O O O O O O O Si O Si Si Si O Si O O Si O Si O O O Si Si O O O O O O Si Si O O O O O O Si Si O O O O O Si Si O O O O Si O Si O Si O Hf Hf O Hf Hf Hf O O Hf Hf O O Hf Hf O Hf O O O O O O O Hf O Hf Hf O O O Hf O O O O O O Hf O O Hf O O O Hf O O O Hf O O O Hf O Hf O O O O O O O Hf Hf O Hf Hf O O O O O Ba O O O Ba Ba O Ba Tb O O Ba O O Tb Ba", "tags": "00010101010100010110011010101001110000010110100111100011001011001011111012222121222122121121212221111221221122111111122222211221112121211221211111111111111111111", "positions_angstrom": [[4.192, 7.309, 6.488], [10.113, 2.678, 7.164], [5.676, 0.878, 5.366], [3.86, 3.272, 10.215], [7.445, 2.252, 6.871], [4.662, 4.778, 12.165], [2.158, 2.069, 6.642], [4.538, 5.826, 13.485], [2.629, 6.923, 6.26], [0.762, 0.735, 11.849], [1.363, 6.406, 8.588], [2.403, 5.344, 10.805], [7.486, 5.762, 8.822], [6.693, 7.176, 8.709], [5.198, 10.013, 6.185], [8.818, 0.246, 9.995], [8.448, 8.192, 6.621], [7.67, 5.013, 10.225], [9.031, 6.081, 12.113], [10.499, 6.681, 6.221], [5.989, 3.708, 5.498], [1.835, 1.88, 11.241], [0.705, 7.212, 11.107], [3.377, 1.341, 7.438], [8.281, 9.819, 14.027], [1.363, 6.176, 6.961], [8.049, 9.496, 12.515], [5.959, 2.256, 6.248], [4.544, 10.023, 12.604], [1.162, 3.162, 7.324], [6.44, 9.789, 7.206], [8.968, 3.424, 11.735], [1.092, 5.996, 10.124], [10.552, 7.251, 13.785], [8.837, 1.728, 7.468], [5.156, 6.067, 6.128], [8.263, 9.516, 9.024], [6.666, 4.734, 7.868], [5.213, 7.354, 9.326], [9.396, 2.905, 13.263], [4.788, 8.552, 5.582], [1.328, 9.948, 12.505], [4.8, 5.852, 9.834], [4.737, 2.256, 7.348], [6.72, 8.544, 12.433], [1.644, 3.34, 8.879], [6.424, 5.077, 6.274], [5.165, 8.636, 12.062], [7.845, 0.21, 11.338], [0.974, 4.381, 16.646], [10.08, 4.033, 14.167], [8.926, 6.031, 8.139], [8.643, 1.626, 9.076], [3.774, 10.405, 6.854], [4.463, 0.543, 13.966], [9.06, 4.875, 11.08], [4.245, 7.67, 8.085], [7.83, 5.786, 5.773], [5.026, 8.485, 10.446], [1.404, 4.589, 6.637], [8.022, 2.291, 13.77], [10.061, 7.344, 12.278], [8.938, 6.659, 6.628], [8.978, 0.225, 6.856], [9.228, 8.644, 11.822], [2.813, 1.052, 8.935], [10.374, 4.929, 10.162], [2.503, 2.364, 9.876], [10.324, 0.39, 10.523], [3.917, 4.843, 10.736], [4.451, 7.373, 12.782], [8.029, 9.513, 7.414], [6.761, 9.142, 18.433], [9.927, 1.059, 23.783], [4.679, 8.892, 22.682], [1.18, 7.453, 24.206], [6.428, 1.057, 23.783], [1.231, 3.085, 18.044], [9.927, 6.308, 23.782], [4.685, 9.375, 20.308], [2.929, 7.776, 22.389], [8.177, 8.895, 22.685], [2.928, 6.305, 23.779], [4.688, 3.893, 20.506], [1.175, 5.012, 24.148], [1.178, 3.642, 22.68], [9.806, 5.009, 20.099], [8.173, 5.015, 24.155], [2.612, 0.001, 20.062], [1.129, 9.028, 20.573], [8.179, 2.207, 24.209], [4.386, 8.526, 16.942], [6.428, 2.528, 22.394], [3.538, 1.321, 18.999], [8.179, 7.456, 24.21], [4.677, 7.453, 24.208], [8.177, 3.645, 22.683], [6.464, 3.996, 18.391], [8.277, 7.644, 18.584], [6.646, -0.201, 20.023], [8.246, 9.022, 20.576], [2.928, 2.525, 22.388], [4.676, 2.204, 24.208], [4.713, 7.904, 18.742], [8.173, -0.234, 24.158], [9.916, -0.194, 22.198], [9.816, 3.54, 18.709], [2.961, 0.48, 14.624], [1.18, 2.204, 24.207], [2.924, -0.199, 22.197], [3.072, 5.26, 20.111], [4.752, 6.44, 20.392], [6.306, 6.691, 18.423], [4.698, 2.85, 18.561], [9.864, 9.174, 18.362], [5.859, 5.718, 14.355], [1.51, 1.605, 16.831], [1.178, 8.892, 22.681], [9.927, 7.78, 22.394], [6.423, -0.196, 22.198], [1.175, -0.238, 24.15], [4.678, 3.642, 22.681], [2.925, 5.051, 22.196], [8.23, 2.003, 16.96], [6.139, 1.5, 19.149], [6.428, 6.305, 23.782], [6.422, 5.054, 22.196], [6.401, 5.31, 20.021], [3.011, 4.044, 18.513], [2.449, 9.536, 18.348], [4.678, -0.238, 24.153], [8.605, 6.943, 16.767], [6.429, 7.778, 22.394], [8.427, 0.997, 19.931], [9.916, 5.055, 22.197], [7.959, 2.57, 18.753], [9.98, -0.24, 20.08], [9.928, 2.529, 22.394], [2.928, 1.056, 23.78], [1.161, 7.952, 18.254], [4.678, 5.011, 24.152], [8.156, 6.315, 20.126], [8.065, 3.851, 20.572], [1.217, 4.299, 20.498], [5.368, -0.043, 15.156], [6.359, 2.473, 11.634], [3.125, 5.614, 14.169], [4.805, 2.041, 13.49], [1.073, 7.588, 16.389], [6.488, 3.348, 15.446], [2.327, 8.337, 14.184], [10.356, 6.567, 18.983], [9.731, 0.476, 15.705], [10.279, 5.937, 15.64], [4.475, 2.395, 16.684], [2.791, 6.896, 18.934], [2.265, 3.157, 14.572], [10.49, 1.682, 12.992], [0.938, 1.126, 19.816], [3.62, 0.3, 16.764], [6.511, 8.111, 15.447]]}, "notes_on_the_results": {"known_limit": "Where our DFT code holds a lanthanide's 4f shell in the core, it uses pslibrary's PAW files with an added f projector. That projector was set by agreement with VASP, so a repeat in VASP isn't wholly independent. "}, "run_times": ["melt and quench of 2 cells with the learned potential PET-MAD, 64 runs (161 atoms): 2,252 to 5,806 s each on 4 vCPUs (AMD EPYC, Intel Xeon).", "r²SCAN relaxation in our DFT code, 127 runs (161 atoms): 147 to 1,047 s each on 16 vCPUs (AMD EPYC, Intel Xeon).", "HSE06 single point in our DFT code, 4 runs (161 atoms): 501 to 868 s each on 16 vCPUs (AMD EPYC, Intel Xeon)."]}